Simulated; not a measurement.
{"formula": "(C10H10N2)(C4O4)", "space_group": "P-1", "property": "refractive index and optical absorption", "method": {"name": "r²SCAN+rVV10 by independent particles, moved to HSE06's gap, without excitons, local fields, phonons or spin–orbit coupling", "program": "dft", "known_error": "In our tests on three crystals of molecules or rare-gas atoms the refractive index was 6 to 9% too high, partly because their relaxed cells are denser than the measured ones."}, "notes": ["Local fields, which are strong in a molecule or a molecular ion, would lower the index most along its bonds, and can halve the birefringence, though they hardly changed a carbonate's.", "The onsets rest on HSE06's gap, which is too narrow in such crystals, and leave out excitons, which lower a real edge and so take back much of that error, or reverse it. In our two tests, that gap lay 0.3 and 0.4 eV above the measured edge of absorption.", "Coordinates of k are in the reciprocal axes of the conventional cell.", "The remaining notes are on the crystal's structure and ground state.", "In a crystal of molecules, the gap in r²SCAN+rVV10 was typically 35 to 45% narrower than by G₀W₀ in our tests."], "caution": "Some of these results are doubtful; see the notes after them.", "values": {"refractive_index_at_long_wavelengths": 1.84, "electronic_permittivity": 3.38, "refractive_index_at_589_nm": 1.89, "refractive_index_at_589_nm_by_polarisation": {"at 29° from a": 1.52, "at 23° from c": 1.95, "at 46° from b": 2.15}, "birefringence_at_long_wavelengths": 0.562, "birefringence_at_589_nm": 0.628, "abbe_number": 20, "onset_of_direct_absorption_at_1_per_μm_eV": 3.32, "onset_above_band_gap_eV": 0.05, "onset_of_direct_absorption_at_10_per_μm_eV": 4.31, "direct_absorption_at_589_nm_per_μm": 0, "efficiency_of_an_ideal_solar_cell_0.5_μm_thick_by_direct_absorption_percent": 1.0}, "structure": {"cell": {"a": 3.7, "b": 8.577, "c": 9.749, "alpha": 113.36, "beta": 98.19, "gamma": 99.13}, "sites": [["C", "2i", 0.0225, 0.4294, 0.459], ["C", "2i", 0.0815, 0.2585, 0.3626], ["C", "2i", 0.3089, 0.7506, 0.2924], ["C", "2i", 0.3407, 0.8653, 0.1119], ["C", "2i", 0.3955, 0.5996, 0.1969], ["C", "2i", 0.428, 0.7178, 0.0117], ["C", "2i", 0.4566, 0.5806, 0.0532], ["H", "2i", 0.201, 0.9938, 0.3221], ["H", "2i", 0.2482, 0.7721, 0.4031], ["H", "2i", 0.3064, 0.9757, 0.0879], ["H", "2i", 0.4028, 0.4975, 0.2354], ["H", "2i", 0.47, 0.7125, 0.9026], ["O", "2i", 0.0697, 0.1504, 0.4218], ["O", "2i", 0.1389, 0.2323, 0.2333], ["N", "2i", 0.2845, 0.8785, 0.2483]], "relaxed_in": "r²SCAN+rVV10", "starting_structure": "a measured one from the Crystallography Open Database"}, "ground_state": {"method": "r²SCAN+rVV10", "program": "dft", "energy_above_hull_meV_per_atom": 284, "magnetic_order": "none"}, "notes_on_the_results": {"notes": ["Every transition is moved up by 1.14 eV, which makes the least direct gap 3.28 eV, as in HSE06. That is also its band gap, to within 0.02 eV.", "The transition across r²SCAN+rVV10's least direct gap, at the zone-boundary point k = (0, 0.5, −0.5), is weak: its Kane energy 2|p|²/m is 0.02 eV, as a mean over polarisations. The first transition at that point whose mean Kane energy is 1 eV or more lies 2.17 eV higher.", "Some polarisation reaches 1 per μm at 3.29 eV, but from 3.51 to 3.82 eV none does, and only at 4.24 eV do they all. The first polarisation lies at 26° from c and the last nearly perpendicular to the bc plane, 62° apart. In between, the strongest absorption falls back to 0.00 per μm, at 3.64 eV.", "Up to 10 eV, the mean ε₂, smoothed by 0.1 eV, has 6 peaks, of which the lowest in energy and the most prominent are 1.8 at 4.5 eV, 3.6 at 5.1 eV, 4.6 at 5.9 eV and 3.8 at 7.5 eV.", "A weaker band lies below the main absorption, and the onset at 1 per μm may be either's.", "The remaining notes are on the crystal's structure and ground state.", "Its volume ends 6% smaller than in the measured structure from which it began. The calculation leaves out thermal and zero-point expansion."]}, "run_times": {"this_property": ["HSE06 single point with band energies (30 atoms, 48 k-points, bands at 6 k-points): 29 s on 16 vCPUs (AMD EPYC).", "r²SCAN+rVV10 single point with independent-particle optics (30 atoms, 72 k-points, 36-point k-mesh for the optics, 120 bands, k·p interpolation between the k-points): 20 s on 16 vCPUs (AMD EPYC).", "r²SCAN+rVV10 single point with independent-particle optics (30 atoms, 72 k-points, 1 k-point for the optics, 39 empty bands): 9 s on 16 vCPUs (AMD EPYC).", "Together these used 15 vCPU-minutes."]}}